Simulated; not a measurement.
{"step": "Ir(C2H4)2(Cp)* → Ir(cyclo[CCHCHCHCH])(C2H4)2* + H*", "covered_by": "CO*, 14 in the cell, or 7.7 a nm²", "abbreviations": {"Cp": "cyclopentadienyl, C5H5"}, "face": "Ir(211)", "about": "Part of a network of reactions for the thermal atomic layer deposition of Ir on itself. The slab was cut from the crystal at rev-vdW-DF2's lattice (a = 3.859 Å), and is 8.5 Å thick, with its lowest 50% of atoms held. It has (111) terraces three atoms wide, between (100) steps. In rev-vdW-DF2's tests of this slab with Cl, CO and an adatom, a finer k-mesh than the energies' moved an energy of adsorption by up to 0.008 eV (0.4%), a wider cell (where the site was the same) by 0.009 eV (0.5%), and more held layers by 0.02 eV (1.2%), where the percentages are of those energies' mean size.", "method": "Plane-wave PAW DFT in our DFT code. rev-vdW-DF2 made the structures and vibrations, from starts that learned potentials proposed, and r²SCAN+rVV10, optB88-vdW and RPBE are single points on those structures. optB88-vdW is close kin to rev-vdW-DF2, so their agreement shows little. RPBE has no dispersion, so it binds large fragments too weakly, to the slab and to each other. A star marks what is adsorbed. Energies are electronic, with no zero-point energy unless they say so. PET-MAD ran with D3 dispersion. The slab is Ir120, with its lowest 60 atoms held, in a cell of 1.82 nm² by 27.5 Å, with a dipole correction. Its k-mesh is 2×2 shifted for structures and 2×2 shifted for energies, which are extrapolated from a Gaussian smearing of 0.2 eV. Each energy had a search for lower electronic states. rev-vdW-DF2's also tested for a magnet, and the other methods have spin only where it found one. In a bond or a structure the slab's atoms are marked (s) and the layer's (l), and z is from the slab's highest atom under the layer alone. Atoms count as bonded within 1.22 times the sum of their covalent radii plus 0.1 Å, and hollows of different stacking aren't told apart. Wavenumbers are with the slab held still, so by the reduced mass the stretch of a bond to one of its atoms is too low, by up to about half where that atom is much the lighter. The layer is held still too, so the stretch of a heavy atom's bond to one of its light atoms can be several times too low. The layer's copies are spectators, and whatever the equation names is added to them. Every structure has that same count, which stay whole on the slab but are arranged anew, and its energy is taken against the layer alone, as its own search arranged it, which needn't be the lowest way. What is added can squeeze the spectators into the rest of a small cell, which can cost more than on a wide face at this coverage. Only a metal atom that is added, bare or in a complex, may bond to spectators, and not if one of its ligands is their like. Any other bond to one counts as another species, and so as another step. Whether such a layer would form, or last at a process's temperature, isn't tested here. Each reactant and product is at its lowest found, in a cell of its own with the whole layer. But Ir(C2H4)2(Cp)* was sought by landing the free molecule, so a lower form may lie behind a barrier. A path may pass through such a form, and the values still count from the given one.", "the_layer_alone_in_rev-vdW-DF2": {"copies_by_their_bonds": {"C to 1 Ir": 14}}, "search": "The learned potential PET-MAD began 18 scans and 40 guesses with the bonds half made, tried tops in 64 further arrangements of the spectators, and refined the lowest. A further search put DFT's top on the clean face among the spectators. DFT tried only the lowest few paths, and a lower one may exist. Moves between sites, of the spectators too, are taken to be faster than the step.", "known_errors": ["Against 15 barriers of small molecules on Ru, Rh, Ir and NiAl, derived from measurements (three are those of functionals that match molecular beams, one of them RPBE), the mean absolute error was 0.41 eV (46% of the mean size) in rev-vdW-DF2, 0.50 (55%) in r²SCAN+rVV10, 0.35 (39%) in optB88-vdW and 0.16 (18%) in RPBE. On average rev-vdW-DF2 put the 7 from the gas 0.56 eV (77%) too low, the 5 splittings on the surface 0.29 eV (31%) too low and the 3 recombinations 0.28 eV (22%) too high. In rev-vdW-DF2, 29 differences between them of over 0.2 eV (0.87 on average) were 58% off, and 86% had the right sign. So rev-vdW-DF2 missed our pass mark (0.2 eV and 25%, with differences under 50% off and 85% right in sign). RPBE met it. Trends between faces are barely tested. No measured case had a halogen, a precursor or a large ligand, or was on Mo or a silicide.", "In all 26 whole reactions that were checked against tabulated enthalpies (of metal halides, carbonyls and RuO₄), all four methods put the way from the gaseous precursor to the film too far uphill, by a mean 1.6 to 1.9 eV a molecule (47% to 57% of the mean size). Their spread doesn't show this error, and how it's shared among the steps is unknown.", "That check is of clean faces. Among spectators only two values were checked, water's binding among O on Ru and CO's barrier to burning among O on Rh (with 0.44 of a layer, against the measured 0.5), and the mean absolute error was 0.18 eV (20% of the mean size) in rev-vdW-DF2, 0.33 (37%) in r²SCAN+rVV10, 0.18 (21%) in optB88-vdW and 0.27 (30%) in RPBE. These are too few for a pass.", "A lower arrangement may exist. A fragment that is no step's reactant has seldom had such a start.", "Of 161 random states and tops on covered faces, a search twice as long from another seed found one lower by over 0.1 eV for 29 (18%), by 1.12 eV at most, and only a higher one for 25. It found one for 1 of the 2 that had none.", "In 14 random cases with no spin in the narrower cells, VASP's r²SCAN+rVV10 gave the saddles' heights over their two ends within 0.008 eV of this program's on average (1.0% of their mean size), and 0.04 eV at worst."], "outcome": "On the lowest proposed path DFT found no saddle, and its start relaxed straight to the products. The top is no stationary point: DFT relaxed it with its reacting coordinates held where PET-MAD's path was highest, and with springs on any other bond within the adsorbate that was about to part.", "top_above_the_reactants_eV": {"covered": {"rev-vdW-DF2": 1.18, "r²SCAN+rVV10": 1.17, "optB88-vdW": 1.28, "RPBE": 1.73, "range": "0.56 eV, 42% of their mean size (0.11 eV without RPBE)"}, "clean": {"rev-vdW-DF2": 1.1, "r²SCAN+rVV10": 1.07, "optB88-vdW": 1.23, "RPBE": 1.41}}, "top_above_the_free_molecule_eV": {"covered": {"rev-vdW-DF2": -0.54, "r²SCAN+rVV10": -1.17, "optB88-vdW": -0.46, "RPBE": 3.69, "range": "4.86 eV, 332% of their mean size (0.71 eV without RPBE)", "signs": "differ, but only by RPBE's"}, "clean": {"rev-vdW-DF2": -3.82, "r²SCAN+rVV10": -4.56, "optB88-vdW": -3.51, "RPBE": -0.93}}, "rates": {"about": "By transition-state theory, at kT/h over the highest in free energy of the top and the two sides, with no tunnelling, diffusion or count of equivalent paths. Where two fragments meet, a constant is per site, and is to be multiplied by both coverages. The adsorbate's atoms vibrate harmonically on a rigid slab, with imaginary modes and those under 50 cm⁻¹ raised to that, which understates the entropy of what is loosely bound. They leave out the layer's own vibrations and the entropy of its arrangements. The products apart have no energy here, so no rise to them is counted.", "°C": [200, 300, 400], "forward": {"rev-vdW-DF2_zero_point_change_to_the_top_eV": -0.13, "rev-vdW-DF2_prefactor_over_the_top_at_300_°C_per_s": "1.2e+12", "log10_rate_constant_per_s": {"rev-vdW-DF2": [0.9, 2.8, 4.2], "r²SCAN+rVV10": [1.0, 2.9, 4.3], "optB88-vdW": [-0.2, 2.0, 3.5], "RPBE": [-5.0, -2.0, 0.1], "range": [6.0, 4.9, 4.2], "range_without_RPBE": [1.2, 0.9, 0.8]}}, "from_the_gas": {"about": "Of an ideal gas that is trapped at every collision, and then either leaves or takes this step, on 15 sites a nm². It assumes a free way to where the path begins, which may be a ready hole in the layer, so the real chance may be orders of magnitude lower.", "collisions_per_site_and_s_at_10_Pa": [4600.0, 4100.0, 3800.0], "log10_chance_per_collision_if_the_way_in_is_free": {"rev-vdW-DF2": [-0.8, -1.9, -2.7], "r²SCAN+rVV10": [0.0, 0.0, 0.0], "optB88-vdW": [-1.5, -2.5, -3.2], "RPBE": [-45.7, -39.0, -34.3], "range": [45.7, 39.0, 34.3], "range_without_RPBE": [1.5, 2.5, 3.2]}}}, "in_rev-vdW-DF2": {"apart": {"Ir(C2H4)2(Cp)*": "Ir to 3 Ir; C to 1 Ir (×3); H to 1 Ir"}, "along_the_path": {"top": {"eV_against_the_top_on_the_structures_mesh": 0.0, "parting_C18–H19_Å": 1.34, "bonded": "Ir to 3 Ir; C to 1 Ir (×4); H to 1 Ir (×2)"}, "after": {"eV_against_the_top_on_the_structures_mesh": -0.65, "parting_C18–H19_Å": 2.58, "bonded": "Ir to 3 Ir; C to 1 Ir (×3); H to 1 Ir (×2); C to 2 Ir"}}, "at_the_top": {"bonds_to_the_slab_Å": {"Ir1–Ir(s)": [2.67, 2.69, 2.86], "C5–Ir(s)": [2.1], "C8–Ir(s)": [2.1], "C11–Ir(s)": [2.27], "H12–Ir(s)": [1.77], "C18–Ir(s)": [2.07], "H19–Ir(s)": [1.72]}, "own_bonds_Å": {"Ir1–C2": 2.16, "C2–C5": 1.51, "Ir1–C11": 2.12, "C8–C11": 1.49, "C11–H12": 1.26, "Ir1–C14": 2.16, "Ir1–C16": 2.33, "C14–C16": 1.44, "C16–C18": 1.46, "C18–H19": 1.34, "Ir1–C20": 2.46, "C18–C20": 1.46, "Ir1–C22": 2.21, "C14–C22": 1.43, "C20–C22": 1.43}, "bader_charge_e": 0.1, "bader_charges_e": {"Ir1": 0.44, "C2": -0.09, "C5": -0.14, "C8": -0.12, "C11": -0.2, "C14": -0.09, "C16": -0.09, "C18": -0.11, "C20": -0.07, "C22": -0.08}, "work_function_eV": {"the_layer_alone": 6.36, "with_it": 5.51}, "wavenumbers_cm-1": "140i 67 93 118 126 179 228 244 271 288 290 300 305 336 368 391 429 448 492 509 566 633 643 663 703 736 759 779 820 834 857 878 889 908 980 991 1005 1009 1015 1030 1051 1069 1082 1085 1129 1158 1166 1214 1244 1311 1347 1374 1379 1401 1425 1480 1734 1774 2881 2901 2929 2969 3023 3026 3082 3138 3149 3199 3203", "to_the_nearest_spectators_Å": ["H17–O(l) 2.20", "H7–C(l) 2.33", "H21–C(l) 2.39"], "structure_Å": "Ir1 0.00 0.00 1.57; C2 0.68 1.78 2.59; H3 -0.20 2.42 2.69; H4 0.94 1.43 3.60; C5 1.84 2.55 2.01; H6 2.81 2.06 2.20; H7 1.91 3.53 2.50; C8 2.46 -1.97 1.96; H9 3.45 -2.08 2.43; H10 1.77 -2.68 2.44; C11 1.99 -0.56 2.05; H12 2.89 0.13 1.51; H13 2.23 -0.07 3.02; C14 -1.32 -0.09 3.28; H15 -1.06 0.48 4.17; C16 -2.20 0.35 2.23; H17 -2.65 1.34 2.19; C18 -2.64 -0.80 1.44; H19 -3.91 -1.11 1.71; C20 -1.65 -1.82 1.79; H21 -1.63 -2.80 1.34; C22 -0.94 -1.43 2.97; H23 -0.31 -2.08 3.57; Ir(s) 0.25 -1.53 -0.83; Ir(s) -0.28 1.12 -0.83; Ir(s) 2.11 0.23 -0.08; Ir(s) 1.65 2.89 -0.04; Ir(s) 2.71 -2.40 -0.07; Ir(s) -4.11 -1.03 0.01; O(l) -2.10 3.46 2.05; C(l) 1.32 5.68 1.81; C(l) 0.25 -4.26 1.12"}}, "notes": ["Ir(C2H4)2(Cp)* is bound differently on the clean face (Ir to 5 Ir; C to 1 Ir (×6); H to 1 Ir), so the two faces' values are of unlike states.", "The two faces' tops are bound in unlike ways, so their difference includes a change of path.", "In RPBE the reactant lies above the free molecule at this structure, so barriers and rates from that state mean little there."], "doubts": ["The barrier to getting through the layer from the gas has no estimate here, and may be what limits this step.", "Some of these results are doubtful; see the notes after them."], "notes_on_the_results": {"doubts": ["Ir(C2H4)2(Cp)* on the clean face has a ring that lies on the slab, and holds its Ir by only one carbon, so it's well on the way to splitting.", "In rev-vdW-DF2 1 of 5 starts of Ir(C2H4)2(Cp)* on the clean face didn't stay as they were. The lowest of those became Ir(CH2CH)(C2H4)(Cp)* + H*, 0.21 eV above the given state, which may be short-lived.", "On PET-MAD 14 of 112 starts of Ir(C2H4)2(Cp)* on the clean face broke up, so it may split as it lands. Its state is only the lowest that stayed whole.", "Another path has a saddle in rev-vdW-DF2, at +0.31 eV from this top."]}, "run_times": ["a search for a fragment's layers with the learned potential PET-MAD (196 atoms): 5,091 s on 16 vCPUs (AMD EPYC).", "anneals by molecular dynamics, and relaxations with a learned potential, and not DFT (148 atoms): 40 s on one shared H100.", "relaxations with a learned potential, and not DFT (148 atoms): 1 s on one shared H100.", "rev-vdW-DF2 relaxation of a slab in our DFT code, 4 runs (148 atoms): 504 to 1,521 s each on 16 vCPUs (AMD EPYC, Intel Xeon).", "rev-vdW-DF2 single point on a slab in our DFT code, with a search for lower electronic states, 4 runs (148 to 171 atoms): 121 to 734 s each on 16 vCPUs (AMD EPYC, Intel Xeon).", "a search for a fragment's poses with the learned potential PET-MAD (143 atoms): 3,011 s on 16 vCPUs (Intel Xeon).", "a search for a step's saddles with the learned potential PET-MAD, 3 runs (143 to 171 atoms): 647 to 3,732 s each on 16 vCPUs (AMD EPYC, Intel Xeon).", "a search for a fragment's poses among spectators with the learned potential PET-MAD (171 atoms): 2,185 s on 16 vCPUs (AMD EPYC).", "rev-vdW-DF2 search for a saddle and its ends in our DFT code, with the learned potential PET-MAD choosing the steps (171 atoms): 15,066 s on 16 vCPUs (Intel Xeon).", "r²SCAN+rVV10 single point on a slab in our DFT code, with a search for lower electronic states, 2 runs (148 to 171 atoms): 468 to 553 s each on 16 vCPUs (Intel Xeon).", "optB88-vdW single point on a slab in our DFT code, with a search for lower electronic states, 2 runs (148 to 171 atoms): 105 to 178 s each on 16 vCPUs (AMD EPYC, Intel Xeon).", "RPBE single point on a slab in our DFT code, with a search for lower electronic states, 2 runs (148 to 171 atoms): 102 to 141 s each on 16 vCPUs (Intel Xeon).", "rev-vdW-DF2 force constants of an adsorbate by finite differences in our DFT code, 4 runs (171 atoms): 1,600 to 6,192 s each on 16 vCPUs (AMD EPYC, Intel Xeon)."]}